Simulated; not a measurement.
{"material": "amorphous Hf₇₂Al₁₇Zr₁₁ oxide", "family": "amorphous high-κ oxides", "design": {"base": "Hf", "second": "Zr", "second_percent": 11, "third": "Al", "third_percent": 17, "fourth": null, "fourth_percent": 0, "nitrogen": 0}, "nominal_atomic_percent": {"Al": 5.83, "Hf": 24.7, "O": 65.69, "Zr": 3.77}, "method": "One cell of this glass, which learned potentials quenched from the melt and DFT then relaxed. One cell's values scatter about the glass's. Springs kept the hot anions from pairing. So fast a quench leaves more disorder than a real glass has, and the composition may really crystallise or unmix. VASP then calculated the cells in r²SCAN+rVV10 at one k-point, without spin. A cell counts as relaxed if no force is over 0.15 eV/Å. A learned potential proposes how the ions follow a strain or a field, and directions in which it slides are pinned. That can leave one cell's modulus a fifth too high. The moduli are Voigt's averages, an upper bound. Neighbours are counted within 1.32 times the cation's usual distance to its three nearest anions, and their means are over the cations. The mean bond length averages each kind of bond's median. The formation energy is from the elements' crystals and molecules, whose runs had their own cutoff and k-meshes, with no correction. The electrons' responses are plain r²SCAN's. The spectrum is of independent electrons on a finer mesh, with the empty bands raised by HSE06's shift. Tauc's line is fitted where α is 30,000 to 200,000 per cm, and no gap is given where it ends well below the cells' lowest transitions. The index is at 633 nm, from ε∞ in a finite field, with that spectrum's dispersion.", "check_against_measurements": {"summary": "Against measurements on dense films and bulk glasses of oxides and oxynitrides, this method's mean error, and its root-mean-square error in a change, were: density 1% low and 5% (45 cases); Young's modulus 18% low and 21% (29 cases); index 1% high and 3% (34 cases); dielectric constant κ 3% low and 37% (76 cases); Tauc gap 13% low and 23% (31 cases, and 1 with no value). Over amorphous materials of all sorts, they were 1% high and 2% for 50 bond lengths, and 1% high and 13% for 53 coordination numbers. No formation energy or thermal conductivity was compared.", "properties": {"density": {"bar": "met", "least_change_taken_as_resolved": "12%"}, "Young's modulus": {"bar": "missed, with an error in a change of 21% (23% among films), against a bar of 11% and 64% for predicting no change", "least_change_taken_as_resolved": "26%"}, "refractive index": {"bar": "missed, with an error in a change of 4.1% among films, against a bar of 3.5% and 19% for predicting no change", "least_change_taken_as_resolved": "7%"}, "dielectric constant κ": {"bar": "missed, with an error in a change of 37% (45% among films), against a bar of 15% and 90% for predicting no change", "least_change_taken_as_resolved": "57%"}, "Tauc gap": {"bar": "missed, with an error in a change of 23%, against a bar of 9% and 39% for predicting no change", "least_change_taken_as_resolved": "26%"}, "mean bond length": {"bar": "missed, with an error in a change of 2.7% among films, against a bar of 2% and 22% for predicting no change", "least_change_taken_as_resolved": "4%"}, "mean coordination number": {"bar": "missed, with an error in a change of 13% (15% among films), against a bar of 10% and 69% for predicting no change", "least_change_taken_as_resolved": "17%"}}}, "atoms_in_the_cell": {"Al": 6, "Hf": 25, "O": 67, "Zr": 4}, "density_g_per_cm3": 8.322, "youngs_modulus_gpa": 143.195, "mean_coordination": 6.343, "mean_bond_length_angstrom": 2.08, "formation_energy_ev_per_atom": -3.65, "static_dielectric_constant": 19.342, "refractive_index": 2.066, "tauc_gap_ev": 5.333, "bulk_modulus_gpa": 155.424, "shear_modulus_gpa": 53.175, "electronic_dielectric_constant": 4.15, "hse06_gap_between_levels_at_gamma_ev": 5.068, "failures": [], "structure_from_the_learned_potential": {"cubic_cell_side_angstrom": 10.673, "positions_angstrom": {"Al": [[2.029, 8.379, 4.172], [2.895, 5.04, 1.768], [9.963, 0.412, 1.32], [4.143, 5.425, 7.584], [4.676, 4.046, 9.892], [7.812, 1.839, 3.02]], "Hf": [[10.259, 7.322, 10.147], [7.398, 4.908, 6.86], [4.753, 10.182, 9.021], [0.777, 4.97, 8.432], [1.47, 0.951, 3.574], [9.405, 10.523, 5.21], [1.754, 10.532, 9.246], [5.757, 7.346, 1.584], [10.015, 2.051, 8.797], [1.502, 7.968, 7.246], [7.06, 1.432, 10.289], [7.741, 4.656, 3.633], [3.758, 10.473, 1.529], [10.589, 5.183, 2.349], [2.061, 5.134, 4.784], [3.217, 7.339, 10.101], [3.303, 2.458, 6.736], [1.787, 2.413, 0.557], [4.545, 2.461, 3.653], [8.053, 4.602, 10.569], [10.151, 3.116, 5.652], [6.805, 1.248, 6.498], [9.34, 9.62, 8.267], [6.55, 7.146, 9.163], [6.656, 8.443, 6.269]], "O": [[3.845, 6.465, 1.189], [8.694, 4.405, 1.798], [2.332, 9.866, 3.109], [1.062, 3.121, 9.398], [8.047, 7.052, 6.741], [1.504, 3.683, 6.576], [0.518, 8.858, 9.039], [3.719, 4.396, 3.318], [2.715, 9.156, 0.285], [1.458, 6.408, 10.164], [2.588, 6.26, 7.921], [3.197, 0.783, 7.895], [5.168, 0.651, 2.937], [0.344, 0.915, 10.452], [5.821, 7.834, 4.565], [8.962, 4.905, 5.56], [4.737, 8.907, 2.381], [5.072, 2.14, 5.642], [3.032, 0.913, 10.453], [0.252, 8.113, 3.951], [7.605, 0.625, 4.299], [0.442, 4.11, 4.098], [9.032, 6.34, 3.58], [9.846, 5.285, 9.99], [5.76, 10.174, 5.618], [0.267, 0.448, 7.945], [7.074, 6.427, 0.342], [5.589, 6.36, 6.931], [9.973, 10.461, 3.169], [6.212, 3.313, 10.394], [6.125, 5.828, 2.871], [9.895, 3.759, 7.656], [3.053, 8.89, 8.508], [5.482, 0.174, 0.157], [0.447, 1.69, 2.026], [5.21, 8.209, 10.357], [7.96, 10.027, 6.832], [4.725, 5.826, 9.357], [7.024, 3.067, 7.278], [6.451, 2.984, 2.974], [8.564, 0.49, 9.257], [5.899, 8.813, 8.085], [1.255, 4.177, 1.316], [6.05, 0.888, 8.404], [1.7, 5.972, 2.875], [2.761, 2.058, 4.759], [8.345, 8.756, 4.627], [8.826, 2.91, 3.988], [0.926, 6.423, 5.807], [8.205, 1.092, 1.438], [7.305, 8.614, 2.212], [3.767, 4.753, 5.914], [8.688, 2.769, 10.106], [10.247, 8.934, 6.478], [3.007, 1.687, 2.247], [10.537, 6.695, 8.001], [4.066, 3.687, 8.236], [9.88, 9.348, 0.82], [0.289, 1.237, 5.146], [3.487, 3.827, 0.463], [2.155, 9.031, 5.789], [8.92, 1.564, 6.449], [8.458, 8.115, 9.308], [3.186, 6.986, 4.479], [6.385, 4.644, 5.127], [10.135, 6.912, 1.415], [7.362, 5.344, 8.794]], "Zr": [[9.659, 7.065, 5.452], [4.952, 6.015, 4.592], [6.215, 9.728, 3.643], [9.369, 8.433, 2.594]]}}, "structure_relaxed_by_dft": {"cubic_cell_side_angstrom": 10.654, "positions_angstrom": {"Al": [[2.021, 8.359, 4.15], [2.887, 5.043, 1.761], [9.942, 0.416, 1.313], [4.136, 5.406, 7.574], [4.673, 4.041, 9.881], [7.797, 1.836, 3.017]], "Hf": [[10.254, 7.317, 10.138], [7.388, 4.888, 6.85], [4.74, 10.145, 9.017], [0.763, 4.957, 8.407], [1.472, 0.958, 3.566], [9.397, 10.499, 5.205], [1.758, 10.516, 9.226], [5.751, 7.336, 1.569], [9.979, 2.039, 8.767], [1.507, 7.958, 7.223], [7.041, 1.42, 10.258], [7.72, 4.661, 3.622], [3.758, 10.473, 1.525], [10.569, 5.167, 2.339], [2.059, 5.114, 4.77], [3.225, 7.314, 10.064], [3.301, 2.456, 6.719], [1.78, 2.417, 0.548], [4.535, 2.464, 3.644], [8.038, 4.588, 10.551], [10.13, 3.115, 5.637], [6.798, 1.235, 6.483], [9.328, 9.593, 8.254], [6.578, 7.141, 9.141], [6.642, 8.426, 6.25]], "O": [[3.841, 6.459, 1.186], [8.682, 4.387, 1.801], [2.325, 9.846, 3.092], [1.046, 3.119, 9.374], [8.025, 7.038, 6.761], [1.488, 3.675, 6.57], [0.525, 8.841, 9.025], [3.705, 4.407, 3.317], [2.742, 9.158, 0.257], [1.464, 6.402, 10.155], [2.588, 6.246, 7.911], [3.191, 0.788, 7.882], [5.156, 0.662, 2.94], [0.334, 0.915, 10.423], [5.802, 7.817, 4.546], [8.946, 4.903, 5.546], [4.736, 8.903, 2.364], [5.062, 2.127, 5.632], [3.028, 0.926, 10.436], [0.243, 8.103, 3.958], [7.592, 0.628, 4.307], [0.441, 4.096, 4.078], [9.006, 6.337, 3.574], [9.828, 5.278, 9.971], [5.736, 10.152, 5.606], [0.263, 0.431, 7.928], [7.078, 6.412, 0.346], [5.568, 6.338, 6.909], [9.95, 10.442, 3.16], [6.205, 3.306, 10.384], [6.113, 5.818, 2.865], [9.852, 3.763, 7.638], [3.048, 8.865, 8.474], [5.473, 0.171, 0.168], [0.444, 1.693, 2.016], [5.214, 8.192, 10.33], [7.947, 10.014, 6.818], [4.719, 5.816, 9.342], [7.005, 3.048, 7.276], [6.436, 2.98, 2.965], [8.543, 0.479, 9.237], [5.889, 8.789, 8.068], [1.262, 4.178, 1.311], [6.043, 0.865, 8.393], [1.69, 5.982, 2.87], [2.745, 2.087, 4.745], [8.316, 8.733, 4.633], [8.799, 2.905, 3.995], [0.919, 6.4, 5.805], [8.188, 1.089, 1.437], [7.296, 8.597, 2.205], [3.754, 4.726, 5.913], [8.67, 2.755, 10.083], [10.232, 8.911, 6.47], [2.999, 1.701, 2.247], [10.519, 6.694, 7.989], [4.06, 3.675, 8.23], [9.872, 9.332, 0.813], [0.285, 1.241, 5.131], [3.487, 3.819, 0.472], [2.149, 9.03, 5.764], [8.918, 1.56, 6.457], [8.452, 8.096, 9.304], [3.171, 6.968, 4.493], [6.369, 4.623, 5.12], [10.124, 6.901, 1.418], [7.338, 5.32, 8.782]], "Zr": [[9.637, 7.048, 5.457], [4.941, 5.997, 4.59], [6.202, 9.71, 3.633], [9.35, 8.412, 2.589]]}}, "run_times": ["melt and quench on the learned potential PET-MAD-S 1.6 (with VASP's single points, to correct its pressure), 6 runs (99 to 102 atoms): 5,128 to 9,338 s each on 4 vCPUs (AMD EPYC, Intel Xeon).", "r²SCAN+rVV10 relaxation in VASP, 6 runs (99 to 102 atoms): 317 to 631 s each on 16 vCPUs (AMD EPYC, Intel Xeon).", "r²SCAN response to a field in VASP, 4 runs (99 to 102 atoms): 836 to 2,712 s each on 16 vCPUs (AMD EPYC, Intel Xeon).", "r²SCAN+rVV10 force constants in VASP, 4 runs (99 to 102 atoms): 534 to 753 s each on 16 vCPUs (AMD EPYC, Intel Xeon).", "r²SCAN+rVV10 elastic constants in VASP, 6 runs (99 to 102 atoms): 989 to 1,462 s each on 16 vCPUs (AMD EPYC).", "HSE06 levels in VASP, 4 runs (99 to 102 atoms): 251 to 287 s each on 16 vCPUs (AMD EPYC, Intel Xeon).", "r²SCAN optical spectrum in VASP, 4 runs (99 to 102 atoms): 647 to 1,034 s each on 16 vCPUs (AMD EPYC)."]}